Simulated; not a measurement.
{"formula": "Cs3Rb2Br5", "space_group": "C2/m", "property": "effective masses", "method": {"name": "r²SCAN+rVV10 without spin–orbit coupling or phonons, as the bare bands' conductivity masses, averaged over each edge's carriers at 300 K", "program": "The DFT code and BoltzTraP2 26.3.1", "known_error": "We have no test on bands as narrow as its holes', whose masses depend strongly on the functional, and whose real carriers often hop as small polarons, while in our tests the electrons' masses of 12 semiconductors were 8% off HSE06's."}, "notes": ["A carrier's mass is the harmonic mean over directions.", "The distance to the next band is the least at one k-point, among the states within 0.1 eV of the edge.", "The remaining notes are on the crystal's structure and ground state.", "The gap of a halide in r²SCAN+rVV10 is typically 25 to 35% too narrow, by our tests."], "caution": "The crystal's structure or ground state is in some doubt; see the notes after the results.", "values": {"electron_mass_mₑ": 0.39, "electron_masses_by_direction_mₑ": {"along b": 0.38, "across that direction": 0.39}, "electron_density_of_states_mass_mₑ": 0.38, "effective_density_of_conduction_states_at_300_K_per_cm3": 5.9e+18, "conduction_bottom_at": "Γ", "distance_to_the_next_conduction_band_eV": 1.05, "hole_mass_mₑ": 4.7, "hole_masses_by_direction_mₑ": {"at 20° from the normal to the ab plane": 4.2, "along b": 4.7, "at 5° from [10−1]": 5.4}, "hole_density_of_states_mass_mₑ": 9.6, "effective_density_of_valence_states_at_300_K_per_cm3": 7.4e+20, "valence_top_at": "Γ", "distance_to_the_next_valence_band_eV": 0.0}, "structure": {"cell": {"a": 16.551, "b": 4.994, "c": 12.298, "beta": 119.66}, "sites": [["Cs", "2a", 0, 0, 0], ["Cs", "4i", 0.2059, 0, 0.7971], ["Rb", "4i", 0.4017, 0, 0.595], ["Br", "2c", 0, 0, 0.5], ["Br", "4i", 0.1958, 0, 0.314], ["Br", "4i", 0.4034, 0, 0.1108]], "relaxed_in": "r²SCAN+rVV10", "starting_structure": "a calculated one from the Alexandria database"}, "ground_state": {"method": "r²SCAN+rVV10", "program": "dft", "energy_above_hull_meV_per_atom": 31, "magnetic_order": "none"}, "notes_on_the_results": {"notes": ["The remaining notes are on the crystal's structure and ground state.", "Learned potentials relaxed some other structures of this formula and put them higher, and DFT didn't calculate them, so one may still be lower."]}, "run_times": {"this_property": ["r²SCAN+rVV10 single point with band energies, 6 runs (10 atoms, 24 k-points): from 5 s (bands at 36 k-points) to 16 s (bands at 320 k-points) on 16 vCPUs, summing to 59 s.", "BoltzTraP2, band interpolation and Boltzmann transport (10 atoms, 14 bands, 706 irreducible k-points): 20 s on 4 vCPUs (AMD EPYC).", "Together these used 17 vCPU-minutes."]}}